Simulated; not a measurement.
{"formula": "ScRh2Sn", "space_group": "I4/mmm", "property": "electric field gradients and quadrupole couplings", "method": {"name": "r²SCAN", "program": "dft", "known_error": "In our tests on 74 crystals, 83 quadrupole couplings of various elements lay typically 10% from the measured ones, and within 25% four times in five, though small ones can be far off."}, "notes": ["The gradients are for atoms at rest. Vzz is the tensor's principal value of largest size. A coupling is the size of eQVzz/h, for the isotope's tabulated quadrupole moment Q (Stone, IAEA, INDC(NDS)-0833, 2021).", "Spin–orbit coupling is left out, which can move the gradients at and beside Sn. In our tests it moved some heavy elements' by next to nothing, and Bi's in Bi₂Se₃ by over half."], "caution": "Some of these results are doubtful; see the notes after them.", "values": {"sites": {"Sc": {"Vzz_1e21_V_per_m2": -0.58, "asymmetry": 0.0, "Vzz_axis": "along c", "isotope": "45Sc", "quadrupole_coupling_size_MHz": 3.09, "highest_NQR_line_MHz": 0.663}, "Rh": {"Vzz_1e21_V_per_m2": 0.87, "asymmetry": 0.0}, "Sn": {"Vzz_1e21_V_per_m2": -1.14, "asymmetry": 0.0}}}, "structure": {"cell": {"a": 4.338, "c": 6.962}, "sites": [["Sc", "2a", 0, 0, 0], ["Rh", "4d", 0, 0.5, 0.25], ["Sn", "2b", 0, 0, 0.5]], "relaxed_in": "r²SCAN", "starting_structure": "a calculated one from the Open Quantum Materials Database"}, "ground_state": {"method": "r²SCAN", "program": "dft", "energy_above_hull_meV_per_atom": 0, "magnetic_order": "none"}, "notes_on_the_results": {"notes": ["At Rh and Sn, a coarser mesh of k-points may change the gradient by up to a quarter, or by 0.04 × 10²¹ V/m² where it is small."]}, "run_times": {"this_property": ["r²SCAN single point with electric field gradients (4 atoms, 15,552 k-points): 15 s on 16 vCPUs (AMD EPYC).", "r²SCAN single point with electric field gradients (4 atoms, 19×19×19 k-mesh): 26 s on 4 vCPUs (AMD EPYC).", "Together these used 5.7 vCPU-minutes."]}}